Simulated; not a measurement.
{"formula": "Tl2MnF4", "space_group": "I4/mmm", "property": "altermagnetism and spin splitting", "method": {"name": "r²SCAN+U (U = 1.7 eV on Mn)", "program": "dft", "known_error": "Its classing of a given order agreed with a second analysis for all 137 antiferromagnets in our tests, so it is as sure as the calculated order and structure."}, "notes": ["In the calculated order, spins are opposed in all of the Mn–Mn pairs at 4.21 Å and in none at 5.95 Å. The real crystal's pattern can be another.", "The values leave out spin–orbit coupling.", "The remaining notes are on the crystal's structure and ground state.", "In our tests on five chlorides and bromides, the gap in r²SCAN with a U was up to 1.5 eV too narrow. We have tested no fluoride, whose gap may be several eV too narrow.", "With spin–orbit coupling a gap in r²SCAN+U is usually too narrow, so it needn't be nearer the real one than the gap without.", "r²SCAN+U can choose the wrong magnetic order, or give one to a crystal that really has none."], "structure": {"cell": {"a": 4.211, "c": 13.863}, "sites": [["Tl", "4e", 0, 0, 0.35], ["Mn", "2a", 0, 0, 0], ["F", "4c", 0, 0.5, 0], ["F", "4e", 0, 0, 0.1521]], "relaxed_in": "r²SCAN+U (U = 1.7 eV on Mn)", "starting_structure": "a guess, made by putting other elements into another crystal's structure, and relaxing or resizing it with learned potentials"}, "values": {"is_altermagnet": false, "largest_spin_moment_within_a_sphere_μB": 4.23}, "ground_state": {"method": "r²SCAN+U", "program": "dft", "energy_above_hull_meV_per_atom": 18, "magnetic_order": "antiferromagnetic"}, "notes_on_the_results": {"notes": ["It isn't an altermagnet, since a translation takes one spin's atoms to the other's, which makes the two spins' bands the same at every k-point. None of the orders that were searched is one."]}}